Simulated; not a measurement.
{"series": "The Si vacancy on RhSi (B20)", "what_changes": "the face", "about": "These values are gathered from the members' own records, and the series may have further members that aren't given here. A pair of members is compared in the methods that have both. The methods disagree on it if two put it in opposite orders, each by more than any stated margin, and it's otherwise too close to tell if one is within that margin. Signs are counted likewise. A percentage is null where the mean size is within the margin. Agreement between methods doesn't show that they're right.", "quantities": [{"quantity": "its migration barrier in the easiest direction, in eV", "methods_and_checks": ["Plane-wave DFT, on the structures of each member's meta-GGA, which began from a learned potential's search. PBEsol and RPBE are single points. A migration barrier is the highest saddle of the lowest route found on which the defect advances without end, over the lowest form that has the same atoms, which needn't lie on that route. The faces are bare and relaxed, and are ideal cuts unless a note says otherwise. A plane's energy here is the mean of an ideal cut's two sides, so a single face of another plane can be lower. This method missed its lab check. The main method differed from 11 measured barriers of a metal's own adatom, on faces of Al, Cu, Ir, Rh and W, by 22% on average (9 too high), and gave no value for 1 more. Our limit for passing is 20%. Vacancies, formation energies and compounds' faces are unchecked."], "members": [{"member": "(100)", "note": "Its cell has 80 sites.", "r²SCAN": 1.3, "PBEsol": 1.28, "RPBE": 1.2}, {"member": "(110)", "note": "Its cell has 92 sites.", "r²SCAN": 1.76, "PBEsol": 1.78, "RPBE": 1.58}, {"member": "(111)", "note": "Its cell has 90 sites. In r²SCAN the Rh adatom on (111) forms for under 0.15 eV, so in equilibrium this face wouldn't stay as it was cut.", "r²SCAN": 1.04, "PBEsol": 1.16, "RPBE": 0.98}], "agreement": {"margin": 0.05, "all methods": {"on_each_member's_sign": {"agree": 3, "disagree": 0}, "on_each_pair's_order": {"agree": 3, "disagree": 0}}, "PBEsol against r²SCAN": {"on_each_member's_sign": {"agree": 3, "disagree": 0}, "on_each_pair's_order": {"agree": 3, "disagree": 0}, "mean_difference": 0.04, "mean_absolute_difference_as_percent_of_the_mean_size": 3.9, "mean_absolute_difference_in_changes_between_members_as_percent_of_their_mean_size": 19.4}, "RPBE against r²SCAN": {"on_each_member's_sign": {"agree": 3, "disagree": 0}, "on_each_pair's_order": {"agree": 3, "disagree": 0}, "mean_difference": -0.113, "mean_absolute_difference_as_percent_of_the_mean_size": 8.3, "mean_absolute_difference_in_changes_between_members_as_percent_of_their_mean_size": 16.7}}}, {"quantity": "its activation energy in the easiest direction, with its effective formation from the bulk at the exact composition, in eV", "methods_and_checks": ["Plane-wave DFT, on the structures of each member's meta-GGA, which began from a learned potential's search. PBEsol and RPBE are single points. A migration barrier is the highest saddle of the lowest route found on which the defect advances without end, over the lowest form that has the same atoms, which needn't lie on that route. The faces are bare and relaxed, and are ideal cuts unless a note says otherwise. A plane's energy here is the mean of an ideal cut's two sides, so a single face of another plane can be lower. This method missed its lab check. The main method differed from 11 measured barriers of a metal's own adatom, on faces of Al, Cu, Ir, Rh and W, by 22% on average (9 too high), and gave no value for 1 more. Our limit for passing is 20%. Vacancies, formation energies and compounds' faces are unchecked."], "members": [{"member": "(100)", "note": "Its cell has 80 sites.", "r²SCAN": 1.91, "PBEsol": 2.15, "RPBE": 1.77}, {"member": "(110)", "note": "Its cell has 92 sites.", "r²SCAN": 2.41, "PBEsol": 2.45, "RPBE": 2.12}, {"member": "(111)", "note": "Its cell has 90 sites. In r²SCAN the Rh adatom on (111) forms for under 0.15 eV, so in equilibrium this face wouldn't stay as it was cut.", "r²SCAN": 1.46, "PBEsol": 1.63, "RPBE": 1.33}], "agreement": {"margin": 0.05, "all methods": {"on_each_member's_sign": {"agree": 3, "disagree": 0}, "on_each_pair's_order": {"agree": 3, "disagree": 0}}, "PBEsol against r²SCAN": {"on_each_member's_sign": {"agree": 3, "disagree": 0}, "on_each_pair's_order": {"agree": 3, "disagree": 0}, "mean_difference": 0.15, "mean_absolute_difference_as_percent_of_the_mean_size": 7.8, "mean_absolute_difference_in_changes_between_members_as_percent_of_their_mean_size": 21.1}, "RPBE against r²SCAN": {"on_each_member's_sign": {"agree": 3, "disagree": 0}, "on_each_pair's_order": {"agree": 3, "disagree": 0}, "mean_difference": -0.187, "mean_absolute_difference_as_percent_of_the_mean_size": 9.7, "mean_absolute_difference_in_changes_between_members_as_percent_of_their_mean_size": 16.8}}}]}